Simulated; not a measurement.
{"layers_of": "MeCp", "formula": "C6H7", "series": "Only the coverage changes.", "abbreviations": {"MeCp": "methylcyclopentadienyl, C6H7"}, "face": "Pt(111)", "about": "Part of a network of reactions for the thermal atomic layer deposition of Pt on itself. The slab was cut from the crystal at rev-vdW-DF2's lattice (a = 3.954 Å), and is 6.8 Å thick, with its lowest 50% of atoms held. In rev-vdW-DF2's tests of this slab with Cl, CO and an adatom, a finer k-mesh than the energies' moved an energy of adsorption by up to 0.02 eV (1.5%), a wider cell (where the site was the same) by 0.03 eV (1.7%), and more held layers by 0.04 eV (2.7%), where the percentages are of those energies' mean size.", "method": "Plane-wave PAW DFT in our DFT code. rev-vdW-DF2 made the structures and vibrations, from starts that learned potentials proposed, and r²SCAN+rVV10, optB88-vdW and RPBE are single points on those structures. optB88-vdW is close kin to rev-vdW-DF2, so their agreement shows little. RPBE has no dispersion, so it binds large fragments too weakly, to the slab and to each other. A star marks what is adsorbed. Energies are electronic, with no zero-point energy unless they say so. PET-MAD ran with D3 dispersion. The slab is Pt76, with its lowest 38 atoms held, in a cell of 1.29 nm² by 27.5 Å, with a dipole correction. Its k-mesh is 2×2 shifted for structures and 3×3 shifted for energies, which are extrapolated from a Gaussian smearing of 0.2 eV. Each energy had a search for lower electronic states. rev-vdW-DF2's also tested for a magnet, and the other methods have spin only where it found one. Each layer is the lowest that was found with every copy whole and touching the slab, and with no atom of the slab over about 1.8 Å from its site. It has to repeat with the cell, so an order that doesn't fit is missed. Copies may not come within bonding distance, of about 1.25 single bonds, except by metal, Si or B atoms, or as bare P. Nothing here tests a layer against breaking up, or against a compound of the film. The cell holds only a few copies, and some counts can't pack evenly in it. So where the binding jumps, and by how much, depends on the cell as well as on the ligand. ", "known_errors": ["Against 9 binding energies of H, O and small molecules on Ru, Rh and Ir, derived from measurements, the mean absolute error was 0.33 eV (29% of the mean size) in rev-vdW-DF2, 0.49 (43%) in r²SCAN+rVV10, 0.33 (29%) in optB88-vdW and 0.29 (25%) in RPBE. In rev-vdW-DF2, all of them were too strong. RPBE's error is mostly that of NH₃ and two alkanes, which it binds too weakly or not at all. In rev-vdW-DF2, 7 differences between them of over 0.2 eV (0.61 on average) were 25% off, and 100% had the right sign. So rev-vdW-DF2 missed our pass mark (0.2 eV and 25%, with differences under 50% off and 85% right in sign). Trends between faces are barely tested. No measured case had a halogen, a precursor or a large ligand, or was on Mo or a compound.", "Against the 7 densest layers seen in vacuum on Ru and Rh, the mean absolute error was 0.10 of a layer (17% of the mean size) in rev-vdW-DF2, 0.14 (23%) in r²SCAN+rVV10, 0.10 (17%) in optB88-vdW and 0.08 (14%) in RPBE. Ours end where one more molecule binds by under 30 kT, partly at assumed temperatures, and Cl's and Br's were 56% and 31% too dense in rev-vdW-DF2, though slow sticking may limit the measured ones. Against 2 measured falls of binding with coverage on Ru, the mean absolute error was 0.18 eV (41% of the mean size) in rev-vdW-DF2, 0.15 (34%) in r²SCAN+rVV10, 0.18 (40%) in optB88-vdW and 0.07 (16%) in RPBE. So rev-vdW-DF2 met our pass mark (20% in the layers, and 0.2 eV and 50% in the falls). No measured case was of a large ligand, or on Mo or a compound.", "For 42 random fragments and faces, a search twice as long from another seed differed by 0.010 eV a copy on average over 216 counts (4% of their mean change with coverage), and 0.24 at worst, where no atom of the slab had moved by over 0.8 Å. Where one had, it was 0.037 eV a copy on average over 69 counts (11% of their mean change with coverage), and 0.23 at worst.", "In 54 random cases with no spin in the narrower cells, VASP's r²SCAN+rVV10 gave the changes in a copy's mean energy with coverage within 0.011 eV of this program's on average (2.4% of their mean size), and 0.05 eV at worst."], "search": "At each count the learned potential PET-MAD began 80 to 112 relaxations, of ordered and random arrangements and of changes to the lowest. Another learned potential also ranked the lowest, with short anneals. DFT relaxed up to 5 of each count, and a lower one may exist.", "reaction": "6 CH4(g) → (MeCp)* + 8.5 H2(g)", "how_to_read": "A further copy's energy is the mean for those added since the row before. Structures have z from the clean slab's highest atom, and leave out H. Distances between copies leave out H.", "clean_face_in_rev-vdW-DF2": {"sides_Å": [[12.19, 0.0], [-6.09, 10.55]], "repeats_of_its_smallest_cell": 19, "work_function_eV": 5.95, "highest_atoms_Å": "Pt -1.60 6.85 -2.30; Pt -1.92 9.63 -2.30; Pt 1.61 0.18 -2.30; Pt 1.29 2.96 -2.30; Pt 0.96 5.74 -2.30; Pt 0.64 8.51 -2.30; Pt 3.85 1.85 -2.30; Pt 3.53 4.63 -2.30; Pt 3.21 7.40 -2.30; Pt 2.89 10.18 -2.30; Pt 6.42 0.74 -2.30; Pt 6.10 3.52 -2.30; Pt 5.78 6.29 -2.30; Pt 5.45 9.07 -2.30; Pt 8.66 2.40 -2.30; Pt 8.34 5.18 -2.30; Pt -4.17 7.96 -2.30; Pt 11.23 1.29 -2.30; Pt -1.28 4.07 -2.30; Pt -3.20 6.67 0.00; Pt -3.52 9.45 0.00; Pt 0.01 0.00 0.00; Pt -0.31 2.78 0.00; Pt -0.63 5.56 0.00; Pt -0.96 8.34 0.00; Pt 2.25 1.67 0.00; Pt 1.93 4.45 0.00; Pt 1.61 7.23 0.00; Pt 1.29 10.01 0.00; Pt 4.82 0.56 0.00; Pt 4.50 3.34 0.00; Pt 4.18 6.12 0.00; Pt 3.86 8.89 0.00; Pt 7.06 2.23 0.00; Pt 6.74 5.01 0.00; Pt 6.42 7.78 0.00; Pt 9.63 1.12 0.00; Pt 9.31 3.89 0.00"}, "layers": [{"copies": 1, "per_nm²": 0.8, "each_further_copy_eV": {"rev-vdW-DF2": 4.34, "r²SCAN+rVV10": 4.73, "optB88-vdW": 4.45, "RPBE": 6.72, "range": "2.38 eV, 47% of their mean size (0.39 eV without RPBE)", "signs": "agree"}, "in_rev-vdW-DF2": {"copies_by_their_bonds": {"C to 1 Pt (×5)": 1}, "bonds_to_the_slab_Å": {"C–Pt": "2.07 to 2.23"}, "mean_bader_charge_e": 0.15, "work_function_eV": 4.82, "largest_move_of_a_slab_atom_Å": 0.27, "structure_Å": "C -0.73 7.33 2.95; C -1.13 6.06 2.25; C -0.29 4.90 2.19; C -1.09 3.67 2.05; C -2.52 4.14 1.98; C -2.54 5.65 2.09"}}, {"copies": 2, "per_nm²": 1.6, "each_further_copy_eV": {"rev-vdW-DF2": 4.65, "r²SCAN+rVV10": 5.06, "optB88-vdW": 4.76, "RPBE": 7.11, "range": "2.46 eV, 46% of their mean size (0.41 eV without RPBE)", "signs": "agree"}, "mean_of_all_copies_eV": {"rev-vdW-DF2": 4.49, "r²SCAN+rVV10": 4.9, "optB88-vdW": 4.61, "RPBE": 6.91}, "in_rev-vdW-DF2": {"copies_by_their_bonds": {"C to 1 Pt (×5)": 2}, "bonds_to_the_slab_Å": {"C–Pt": "2.08 to 2.20"}, "to_the_nearest_other_copy_Å": "4.01", "mean_bader_charge_e": 0.06, "work_function_eV": 4.21, "largest_move_of_a_slab_atom_Å": 0.25, "structure_Å": "C 4.22 5.32 2.96; C 4.11 6.50 2.02; C 5.24 7.52 2.06; C 4.58 8.84 2.17; C 3.16 8.69 2.17; C 2.79 7.27 2.06; C -1.07 11.61 3.04; C -1.54 10.54 2.08; C -0.82 9.22 2.14; C -1.77 8.15 2.19; C -3.13 8.74 2.19; C -2.99 10.17 2.13"}}, {"copies": 3, "per_nm²": 2.3, "each_further_copy_eV": {"rev-vdW-DF2": 4.8, "r²SCAN+rVV10": 5.23, "optB88-vdW": 4.86, "RPBE": 7.39, "range": "2.59 eV, 46% of their mean size (0.43 eV without RPBE)", "signs": "agree"}, "mean_of_all_copies_eV": {"rev-vdW-DF2": 4.6, "r²SCAN+rVV10": 5.01, "optB88-vdW": 4.69, "RPBE": 7.07}, "in_rev-vdW-DF2": {"copies_by_their_bonds": {"C to 1 Pt (×5)": 3}, "bonds_to_the_slab_Å": {"C–Pt": "2.08 to 2.22"}, "to_the_nearest_other_copy_Å": "4.02", "mean_bader_charge_e": -0.03, "work_function_eV": 3.81, "largest_move_of_a_slab_atom_Å": 0.28, "structure_Å": "C -3.25 7.45 2.94; C -3.10 6.26 2.01; C -4.22 5.23 2.06; C -3.53 3.92 2.18; C -2.11 4.10 2.18; C -1.77 5.53 2.06; C 4.56 8.55 2.95; C 3.46 9.01 2.01; C 3.11 10.49 2.06; C 1.64 10.54 2.18; C 1.09 9.23 2.18; C 2.16 8.21 2.06; C 1.61 1.22 2.95; C 2.55 1.94 2.01; C 4.01 1.50 2.07; C 4.79 2.76 2.18; C 3.92 3.89 2.18; C 2.51 3.47 2.07"}}, {"copies": 4, "per_nm²": 3.1, "each_further_copy_eV": {"rev-vdW-DF2": 6.16, "r²SCAN+rVV10": 6.68, "optB88-vdW": 6.15, "RPBE": 9.1, "range": "2.95 eV, 42% of their mean size (0.53 eV without RPBE)", "signs": "agree"}, "mean_of_all_copies_eV": {"rev-vdW-DF2": 4.99, "r²SCAN+rVV10": 5.42, "optB88-vdW": 5.06, "RPBE": 7.58}, "in_rev-vdW-DF2": {"copies_by_their_bonds": {"C to 1 Pt (×5)": 3, "C to 1 Pt (×3)": 1}, "bonds_to_the_slab_Å": {"C–Pt": "2.06 to 2.25"}, "to_the_nearest_other_copy_Å": "3.24 to 3.38", "mean_bader_charge_e": -0.08, "work_function_eV": 3.63, "largest_move_of_a_slab_atom_Å": 0.31, "structure_Å": "C 8.74 3.87 3.28; C 8.53 4.82 2.12; C 7.09 5.26 1.94; C 7.02 6.77 2.01; C 8.42 7.21 2.15; C 9.29 6.09 2.19; C 3.90 6.41 3.28; C 3.07 5.97 2.09; C 1.74 6.69 1.95; C 0.61 5.69 2.04; C 1.27 4.38 2.14; C 2.68 4.54 2.11; C 7.55 11.55 3.01; C 6.29 11.26 2.25; C 5.71 9.96 2.21; C 4.25 10.02 2.04; C 3.95 11.50 1.92; C 5.24 12.27 2.02; C 5.07 2.21 3.51; C 5.55 0.93 2.93; C 4.75 -0.03 2.17; C 5.58 -1.29 2.05; C 6.99 -0.75 2.21; C 6.85 0.50 2.95"}}, {"copies": 5, "per_nm²": 3.9, "each_further_copy_eV": {"rev-vdW-DF2": 8.54, "r²SCAN+rVV10": 9.49, "optB88-vdW": 8.17, "RPBE": 10.15, "range": "1.98 eV, 22% of their mean size (1.32 eV without RPBE)", "signs": "agree"}, "mean_of_all_copies_eV": {"rev-vdW-DF2": 5.7, "r²SCAN+rVV10": 6.24, "optB88-vdW": 5.68, "RPBE": 8.09}, "in_rev-vdW-DF2": {"copies_by_their_bonds": {"C to 1 Pt (×5)": 2, "C to 1 Pt": 1, "C to 1 Pt (×2)": 1, "C to 1 Pt (×3)": 1}, "bonds_to_the_slab_Å": {"C–Pt": "2.05 to 2.31"}, "to_the_nearest_other_copy_Å": "3.02 to 3.35", "mean_bader_charge_e": -0.07, "work_function_eV": 3.67, "largest_move_of_a_slab_atom_Å": 0.44, "structure_Å": "C 3.23 3.47 5.03; C 4.06 2.64 4.11; C 5.42 2.23 4.39; C 5.88 1.43 3.38; C 4.78 1.20 2.40; C 3.69 2.07 2.92; C 6.45 6.79 5.17; C 5.95 6.02 3.98; C 4.67 6.15 3.39; C 4.56 5.29 2.25; C 5.89 4.59 2.15; C 6.68 5.08 3.24; C 4.52 11.73 4.33; C 3.86 10.89 3.28; C 4.00 9.53 3.19; C 3.11 8.98 2.18; C 2.09 10.07 1.96; C 2.87 11.32 2.27; C 0.83 6.50 3.08; C 0.11 5.46 2.29; C 0.75 4.16 2.03; C -0.36 3.16 1.91; C -1.68 3.89 2.03; C -1.31 5.30 2.23; C -2.01 8.64 3.21; C -3.24 8.77 2.35; C -4.03 9.95 2.22; C -5.43 9.62 1.95; C -5.47 8.12 1.86; C -4.07 7.60 2.03"}}], "denser_layers": "With 6 copies PET-MAD's relaxations left no such layer: two copies came within bonding distance (60 starts); a copy rose out of contact with the slab (2 starts); one of the slab's atoms left its site (2 starts). DFT didn't try that count. Beyond 4 in the cell further copies bind over 3.5 eV more weakly than a lone one in rev-vdW-DF2, so those rows are forced packings. A real layer may saturate well before that.", "whether_the_methods_agree_on_further_copies": {"margin_eV": 0.05, "on_each_member's_sign": {"agree": 5, "disagree": 0}, "on_each_pair's_order": {"agree": 10, "disagree": 0}}, "run_times": ["a search for a fragment's layers with the learned potential PET-MAD (154 atoms): 4,350 s on 16 vCPUs (Intel Xeon).", "anneals by molecular dynamics, and relaxations with a learned potential, and not DFT, 5 runs (89 to 141 atoms): 105 to 138 s each on one shared H100.", "relaxations with a learned potential, and not DFT, 5 runs (89 to 141 atoms): 1 to 3 s each on one shared H100.", "rev-vdW-DF2 relaxation of a slab in our DFT code, 23 runs (76 to 141 atoms): 85 to 986 s each on 16 vCPUs (AMD EPYC, Intel Xeon).", "rev-vdW-DF2 single point on a slab in our DFT code, with a search for lower electronic states, 7 runs (76 to 141 atoms): 122 to 1,389 s each on 16 vCPUs (AMD EPYC, Intel Xeon).", "r²SCAN+rVV10 single point on a slab in our DFT code, with a search for lower electronic states, 6 runs (76 to 141 atoms): 477 to 2,314 s each on 16 vCPUs (AMD EPYC, Intel Xeon).", "optB88-vdW single point on a slab in our DFT code, with a search for lower electronic states, 6 runs (76 to 141 atoms): 94 to 224 s each on 16 vCPUs (AMD EPYC, Intel Xeon).", "RPBE single point on a slab in our DFT code, with a search for lower electronic states, 6 runs (76 to 141 atoms): 72 to 256 s each on 16 vCPUs (AMD EPYC, Intel Xeon)."]}